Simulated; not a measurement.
{"formula": "NdP3O9·3H2O", "space_group": "P-6", "property": "piezoelectric response", "method": {"name": "r²SCAN, from the Berry phases and stresses of strained cells, the Born charges and the vibrations at Γ, at 0 K", "program": "our DFT code", "known_error": "In our tests of r²SCAN on three crystals like wurtzite, d₃₃ was 2 to 20% from the measured one, and a soft crystal's coefficients, or those whose electrons' and atoms' parts largely cancel, can be much further off; none of those tests used our PAW files with 4f in the core."}, "notes": ["The H nuclei's zero-point motion is left out, and can change the response greatly where a hydrogen bond is short or a group of atoms turns easily.", "The coefficients are the independent ones of one domain, in Voigt's notation, with x along a and y in the plane of a and b. e is for a held strain, and d for a free crystal. Both change sign in the inverted crystal.", "The remaining notes are on the crystal's structure and ground state.", "Nd is calculated as trivalent, with its 4f electrons held in the core, so their moment and levels are left out. Its PAW file is pslibrary's, regenerated with an added f projector that was set by agreement with VASP.", "The gap in r²SCAN is usually too narrow, but the 4f levels that are left out, above all Pr's and Tb's, can really lie inside a wide gap, and make the real one narrower still."], "values": {"largest_longitudinal_e_C_per_m2": 0.2, "largest_longitudinal_d_pC_per_N": 3.3, "largest_shear_d_pC_per_N": 6.7, "size_of_hydrostatic_d_pC_per_N": 0.0, "largest_longitudinal_g_mV_m_per_N": 56.6, "largest_thickness_coupling_k2_percent": 1.0, "largest_shear_thickness_coupling_k2_percent": 2.3, "largest_clamped_film_e31f_C_per_m2": 0.22, "largest_harvesting_figure_GPa": 0.87, "e_C_per_m2": {"e11": -0.18, "e22": 0.09}, "d_pC_per_N": {"d11": -3.0, "d22": 1.5}, "elastic_constants_GPa": {"C11": 68.5, "C12": 8.0, "C13": 41.6, "C33": 151, "C44": 6.3}}, "structure": {"cell": {"a": 6.657, "c": 6.105}, "sites": [["Nd", "1a", 0, 0, 0], ["H", "6l", 0.0402, 0.4909, 0.1249], ["P", "3k", 0.3848, 0.2772, 0.5], ["O", "3j", 0.0324, 0.3977, 0], ["O", "3k", 0.4764, 0.0964, 0.5], ["O", "6l", 0.2653, 0.2595, 0.2894]], "relaxed_in": "r²SCAN", "starting_structure": "a calculated one from the Materials Project"}, "ground_state": {"method": "r²SCAN", "program": "our DFT code", "energy_above_hull_meV_per_atom": 32, "magnetic_order_without_4f_moments": "none"}, "notes_on_the_results": {"notes": ["The longitudinal e is largest in size along (x, y, z) = (0.36, 0.93, 0.00), at +0.20 C/m². Of that, −0.14 comes from the electrons with the atoms held, and +0.34 from the atoms' shifts, to which the vibration at 1024 cm⁻¹ (79% O and 21% P, by kinetic energy) gives +0.21.", "A plate's most nearly longitudinal thickness vibration has a coupling k² of up to 1.0%, with the plate's normal along (x, y, z) = (0.36, 0.93, 0.00). Along it, the static permittivity with the cell held is 6.5, and the stiffness against stretching is 69 GPa. A shear thickness vibration's k² is up to 2.3%, with the normal along (x, y, z) = (0.78, 0.63, 0.00). Its motion is along (x, y, z) = (−0.63, 0.78, 0.00), with an e of 0.20 C/m² in size and a stiffness at zero field of 30.2 GPa. The static permittivity along that normal is 6.5.", "In a film that its substrate holds in the plane, the transverse coefficient e₃₁,f, which is the charge on its faces for a stretch in the plane, is up to 0.22 C/m² in size, with the film's normal along (x, y, z) = (0.36, 0.93, 0.00). With that normal, e₃₁,f is −0.22 C/m² for a stretch along (x, y, z) = (0.93, −0.36, 0.00), against −0.12 for one across that. Of the −0.22, +0.15 comes from the electrons with the atoms held, and −0.37 from the atoms' shifts, to which the vibration at 1024 cm⁻¹ (79% O and 21% P, by kinetic energy) gives −0.24. The harvesting figure e₃₁,f²/ε is up to 0.87 GPa, with the normal along (x, y, z) = (0.36, 0.93, 0.00), where the film's relative permittivity is 6.6.", "In size, the largest longitudinal d is 3.3 pC/N, along (x, y, z) = (0.36, 0.93, 0.00). The largest voltage coefficient g of a plate with electrodes on its faces, which is d over the free crystal's permittivity, both along its normal, is 56.6 mV m/N, along (x, y, z) = (0.36, 0.93, 0.00). The largest shear coefficient of any cut is 6.7 pC/N in size, with the field along (x, y, z) = (0.78, 0.63, 0.00), and the shear in a plane that contains the field. The crystal isn't polar, so an equal pressure on all sides gives no polarisation."]}, "run_times": {"this_property": ["Our DFT code, r²SCAN DFPT Γ-point phonons, permittivity and Born charges with their ground state (22 atoms, 4×4×4 k-mesh): 5.2 min on 16 vCPUs (AMD EPYC).", "Our DFT code, r²SCAN single point with Berry-phase polarisation, 3 runs (22 atoms, 4×4×4 k-mesh): 13 to 16 s each on 4 vCPUs (AMD EPYC), summing to 43 s.", "Our DFT code, r²SCAN single point with Berry-phase polarisation, 2 runs (22 atoms, 4×4×4 k-mesh): 12 s each on 16 vCPUs (AMD EPYC).", "Together these used 92 vCPU-minutes."]}}